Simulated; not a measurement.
{"material": "amorphous B₀.₆Hf₀.₄O₁.₇ on monolayer MoTe₂", "family": "amorphous insulators on monolayer channels", "design": {"channel": "MoTe2", "host": "B", "guest": "Hf", "share": 0.4, "nitrogen": 0}, "what": "one cell of amorphous B₀.₆Hf₀.₄O₁.₇", "formula": "Hf17B26O73", "method": "Quenched from the melt with the learned potential PET-MAD, which also gave the vibrations, and relaxed with its cell in r²SCAN (our DFT code). The gap with vibrations is from one snapshot, so its difference from the gap at rest is noisy. A gap is at Γ. It passes over one filled level for every 20 anions, and up to as many empty ones that are spread over fewer than ten atoms. The optical permittivity is from r²SCAN in VASP.", "check_against_measurements": {"summary": "This method failed its check, against 20 barriers for holes by photoemission on MoS₂ and WS₂ of one or more layers. A change of insulator was 1.31 eV off (root mean square), where 0.5 was allowed and predicting no change gives 1.28. The values were 1.0 eV off, and the worst, one each of TiO₂ and ZnO, 2.5 eV. Three changes of channel on silica were 0.95 eV off, against 0.57. Six conduction edges by internal photoemission were from 0.4 eV too low to 1.4 eV too high. These figures are from before hydrogen was tethered to the anions in the melt. The channel's gap, which the barrier for electrons subtracts, is unchecked, as are the density, the permittivity and the bonds.", "properties": {}}, "caveats": ["By our own rule, a cell is partly crystallised if its cations' strongest Bragg peak is over half a perfect crystal's. Glassy ones have 0.15 to 0.4 of it, and some lie between.", "The hybrid's gaps of these glasses can miss those of real films by about 2 eV either way. Silica's is 9.9 eV against a measured 8.9 (Afanas'ev and Stesmans, 2000)."], "quench_ps": 14.1, "partly_crystallised": false, "density_g_cm3": 5.013, "optical_permittivity_zz": 2.814, "gap_ev": {"r2scan": 5.309, "hse06": 6.419, "dielectric_dependent_pbe0": 8.283, "dielectric_dependent_pbe0_with_vibrations": 7.97}, "cations": {"B": {"anions_around": 3.038, "median_bond_angstrom": 1.376}, "Hf": {"anions_around": 6.235, "median_bond_angstrom": 2.111}}, "largest_force_left_ev_angstrom": 0.054, "structure_from_learned_potential": {"lattice_angstrom": [[11.595, 0.0, 0.0], [0.0, 11.595, 0.0], [0.0, 0.0, 11.595]], "sites_fractional": [["O", 0.9495, 0.4438, 0.37], ["B", 0.038, 0.0792, 0.9622], ["O", 0.5843, 0.7475, 0.0247], ["O", 0.0809, 0.3566, 0.1775], ["B", 0.0399, 0.3174, 0.7152], ["O", 0.8083, 0.7747, 0.161], ["Hf", 0.2089, 0.8651, 0.3859], ["Hf", 0.9459, 0.5117, 0.7045], ["Hf", 0.5892, 0.0227, 0.1529], ["O", 0.387, 0.4769, 0.8816], ["O", 0.5876, 0.2518, 0.4775], ["B", 0.6644, 0.5113, 0.0365], ["O", 0.3223, 0.1401, 0.8296], ["Hf", 0.6988, 0.7513, 0.5457], ["O", 0.7506, 0.1288, 0.477], ["Hf", 0.2932, 0.2633, 0.7197], ["B", 0.1621, 0.6694, 0.7594], ["B", 0.5469, 0.1741, 0.7068], ["O", 0.5704, 0.8534, 0.5673], ["Hf", 0.2271, 0.3658, 0.2896], ["O", 0.6942, 0.6461, 0.4121], ["O", 0.9971, 0.3637, 0.6173], ["O", 0.8241, 0.852, 0.5128], ["O", 0.2762, 0.1528, 0.5716], ["O", 0.9459, 0.6856, 0.0394], ["Hf", 0.9767, 0.9005, 0.5639], ["O", 0.4785, 0.7019, 0.2011], ["O", 0.6431, 0.1465, 0.646], ["Hf", 0.464, 0.512, 0.2632], ["O", 0.3137, 0.7859, 0.5204], ["O", 0.497, 0.3716, 0.1704], ["Hf", 0.0357, 0.6232, 0.3866], ["O", 0.3838, 0.3768, 0.3771], ["O", 0.3598, 0.6179, 0.3986], ["O", 0.5678, 0.4884, 0.4048], ["O", 0.7599, 0.4518, 0.4466], ["O", 0.457, 0.1718, 0.1226], ["B", 0.43, 0.8187, 0.2132], ["Hf", 0.0933, 0.162, 0.526], ["O", 0.1732, 0.5133, 0.387], ["O", 0.0133, 0.3745, 0.8152], ["B", 0.5293, 0.2665, 0.1392], ["B", 0.3485, 0.182, 0.1792], ["O", 0.9404, 0.92, 0.188], ["B", 0.8629, 0.1363, 0.5032], ["B", 0.4045, 0.0559, 0.3402], ["Hf", 0.4819, 0.3755, 0.5249], ["O", 0.1248, 0.731, 0.8517], ["O", 0.9277, 0.0758, 0.5831], ["O", 0.0548, 0.1854, 0.9774], ["O", 0.95, 0.6524, 0.2447], ["B", 0.3718, 0.6873, 0.4955], ["O", 0.6998, 0.6483, 0.6883], ["O", 0.5779, 0.8833, 0.8075], ["B", 0.6573, 0.1763, 0.5318], ["B", 0.2839, 0.4383, 0.9201], ["O", 0.1146, 0.2248, 0.6981], ["O", 0.2162, 0.4809, 0.0052], ["O", 0.5734, 0.4801, 0.6567], ["O", 0.5274, 0.1238, 0.8103], ["B", 0.6826, 0.5243, 0.6836], ["B", 0.2528, 0.5974, 0.3306], ["O", 0.0578, 0.7791, 0.4665], ["B", 0.6773, 0.5313, 0.4209], ["B", 0.4196, 0.0815, 0.8463], ["O", 0.184, 0.6976, 0.314], ["O", 0.596, 0.5665, 0.1261], ["O", 0.3245, 0.1108, 0.269], ["O", 0.0884, 0.6065, 0.6905], ["O", 0.9624, 0.4794, 0.0149], ["O", 0.9288, 0.6082, 0.8565], ["Hf", 0.4451, 0.8241, 0.6717], ["O", 0.8033, 0.8066, 0.877], ["B", 0.0187, 0.999, 0.2319], ["B", 0.7313, 0.3139, 0.1304], ["O", 0.5158, 0.0512, 0.3163], ["O", 0.4777, 0.8986, 0.146], ["O", 0.4995, 0.6919, 0.7877], ["O", 0.9967, 0.1138, 0.232], ["O", 0.9836, 0.861, 0.7214], ["B", 0.9036, 0.7042, 0.1527], ["O", 0.7771, 0.4624, 0.7006], ["B", 0.8262, 0.8903, 0.1854], ["B", 0.5568, 0.6811, 0.1108], ["O", 0.3493, 0.0099, 0.4405], ["B", 0.9443, 0.5838, 0.9701], ["O", 0.2789, 0.6669, 0.7331], ["B", 0.8747, 0.4814, 0.4501], ["O", 0.1208, 0.9943, 0.5036], ["O", 0.6808, 0.5632, 0.9361], ["O", 0.8264, 0.2935, 0.1896], ["O", 0.1173, 0.952, 0.2732], ["Hf", 0.9674, 0.2749, 0.2804], ["O", 0.3725, 0.983, 0.6433], ["O", 0.4261, 0.9778, 0.8996], ["Hf", 0.0879, 0.3672, 0.9966], ["O", 0.7136, 0.4095, 0.0659], ["O", 0.1353, 0.2606, 0.3895], ["O", 0.3487, 0.8406, 0.2892], ["O", 0.6426, 0.2294, 0.1309], ["Hf", 0.9726, 0.8083, 0.8801], ["O", 0.0191, 0.9731, 0.9468], ["O", 0.9154, 0.5687, 0.5233], ["B", 0.5467, 0.9532, 0.8984], ["O", 0.2306, 0.3447, 0.8655], ["O", 0.2962, 0.5305, 0.2298], ["B", 0.335, 0.0475, 0.5548], ["O", 0.2807, 0.2702, 0.153], ["O", 0.4667, 0.2505, 0.6653], ["O", 0.6136, 0.9931, 0.9845], ["Hf", 0.6564, 0.7266, 0.8698], ["O", 0.3427, 0.4174, 0.6336], ["O", 0.7377, 0.9626, 0.204], ["Hf", 0.4106, 0.5573, 0.7318], ["O", 0.4528, 0.6574, 0.5754], ["O", 0.9331, 0.2096, 0.4434]]}, "structure_after_r2scan": {"lattice_angstrom": [[12.17, -0.033, -0.27], [-0.033, 11.22, -0.373], [-0.27, -0.373, 10.896]], "sites_fractional": [["O", 0.9405, 0.4052, 0.3611], ["B", 0.0252, 0.0815, 0.0059], ["O", 0.5907, 0.7593, 0.0609], ["O", 0.0901, 0.3401, 0.1744], ["B", 0.0468, 0.3149, 0.6996], ["O", 0.8305, 0.7609, 0.2056], ["Hf", 0.1757, 0.8351, 0.3545], ["Hf", 0.9346, 0.5001, 0.6883], ["Hf", 0.5908, 0.0176, 0.1939], ["O", 0.3665, 0.5238, 0.9041], ["O", 0.6315, 0.2889, 0.5015], ["B", 0.6655, 0.5102, 0.0651], ["O", 0.3515, 0.1537, 0.8406], ["Hf", 0.743, 0.7868, 0.5725], ["O", 0.7807, 0.1557, 0.5026], ["Hf", 0.3075, 0.2707, 0.7219], ["B", 0.1342, 0.6836, 0.6957], ["B", 0.564, 0.1913, 0.7182], ["O", 0.6072, 0.8743, 0.5788], ["Hf", 0.2399, 0.3284, 0.2842], ["O", 0.6986, 0.6563, 0.4503], ["O", 0.9824, 0.3374, 0.5988], ["O", 0.8511, 0.8693, 0.4798], ["O", 0.2783, 0.1436, 0.5719], ["O", 0.958, 0.6876, 0.0567], ["Hf", 0.9895, 0.8823, 0.578], ["O", 0.4607, 0.7003, 0.2076], ["O", 0.6638, 0.1703, 0.6706], ["Hf", 0.4532, 0.5053, 0.2659], ["O", 0.2814, 0.7926, 0.4937], ["O", 0.4952, 0.3701, 0.1522], ["Hf", 0.0438, 0.5822, 0.41], ["O", 0.3965, 0.3634, 0.3776], ["O", 0.3487, 0.6072, 0.4059], ["O", 0.5654, 0.5049, 0.4101], ["O", 0.7497, 0.4605, 0.3723], ["O", 0.4606, 0.1629, 0.1037], ["B", 0.4035, 0.8162, 0.2113], ["Hf", 0.1014, 0.1421, 0.517], ["O", 0.1826, 0.4755, 0.3964], ["O", 0.0227, 0.3825, 0.8028], ["B", 0.5316, 0.2598, 0.1345], ["B", 0.3553, 0.185, 0.1463], ["O", 0.8784, 0.9663, 0.1944], ["B", 0.8858, 0.1215, 0.5028], ["B", 0.4065, 0.0846, 0.3391], ["Hf", 0.4988, 0.3827, 0.5351], ["O", 0.0812, 0.7907, 0.725], ["O", 0.9525, 0.0742, 0.5953], ["O", 0.0498, 0.1845, 0.9582], ["O", 0.9542, 0.6118, 0.2583], ["B", 0.3516, 0.7034, 0.495], ["O", 0.6978, 0.6656, 0.7143], ["O", 0.6235, 0.8964, 0.8231], ["B", 0.6915, 0.2063, 0.5574], ["B", 0.2695, 0.4714, 0.9285], ["O", 0.1343, 0.2394, 0.6858], ["O", 0.1904, 0.5124, 0.0016], ["O", 0.5731, 0.5001, 0.6706], ["O", 0.5479, 0.1523, 0.8321], ["B", 0.68, 0.5418, 0.691], ["B", 0.2463, 0.5656, 0.3319], ["O", 0.0484, 0.7575, 0.4605], ["B", 0.6742, 0.5444, 0.4117], ["B", 0.447, 0.0994, 0.8542], ["O", 0.1688, 0.6557, 0.3085], ["O", 0.5967, 0.5709, 0.1545], ["O", 0.3296, 0.137, 0.2568], ["O", 0.0716, 0.5917, 0.6305], ["O", 0.9648, 0.4738, 0.0117], ["O", 0.9566, 0.6163, 0.8531], ["Hf", 0.4918, 0.8563, 0.691], ["O", 0.8011, 0.8038, 0.9349], ["B", 0.989, 0.9768, 0.1903], ["B", 0.7314, 0.3005, 0.1427], ["O", 0.5143, 0.1053, 0.3366], ["O", 0.4646, 0.9105, 0.1856], ["O", 0.4941, 0.7182, 0.8152], ["O", 0.0195, 0.087, 0.1395], ["O", 0.8748, 0.829, 0.7053], ["B", 0.9169, 0.688, 0.1776], ["O", 0.7719, 0.4735, 0.6914], ["B", 0.8058, 0.8787, 0.222], ["B", 0.5536, 0.6851, 0.1365], ["O", 0.3587, 0.017, 0.4228], ["B", 0.9611, 0.5846, 0.9764], ["O", 0.2414, 0.662, 0.7282], ["B", 0.8565, 0.4681, 0.4124], ["O", 0.1224, 0.9704, 0.4909], ["O", 0.6802, 0.5596, 0.9591], ["O", 0.8314, 0.2589, 0.1716], ["O", 0.0648, 0.9042, 0.2337], ["Hf", 0.9757, 0.2521, 0.2588], ["O", 0.3961, 0.987, 0.6355], ["O", 0.4611, 0.982, 0.8837], ["Hf", 0.092, 0.3637, 0.9869], ["O", 0.7138, 0.4077, 0.0956], ["O", 0.1334, 0.2303, 0.3717], ["O", 0.3, 0.8237, 0.2405], ["O", 0.6397, 0.2242, 0.154], ["Hf", 0.9444, 0.8124, 0.8744], ["O", 0.0027, 0.9713, 0.9469], ["O", 0.8938, 0.5495, 0.5074], ["B", 0.5766, 0.9671, 0.913], ["O", 0.2398, 0.3599, 0.8675], ["O", 0.2905, 0.4984, 0.2256], ["B", 0.3466, 0.0461, 0.5461], ["O", 0.2842, 0.2651, 0.1083], ["O", 0.4773, 0.2446, 0.6578], ["O", 0.6256, 0.0061, 0.0186], ["Hf", 0.6588, 0.7256, 0.898], ["O", 0.3606, 0.4255, 0.6466], ["O", 0.7062, 0.9174, 0.259], ["Hf", 0.3892, 0.5906, 0.7439], ["O", 0.4298, 0.6993, 0.5908], ["O", 0.9486, 0.142, 0.4026]]}, "run_times": ["r²SCAN and HSE06 on the channel in our DFT code, 2 runs (3 to 12 atoms): 17 to 235 s each on 16 vCPUs (AMD EPYC, Intel Xeon).", "melt, quench and vibrations of the glass with PET-MAD, 6 runs (116 atoms): 936 to 1,379 s each on 4 vCPUs (Intel Xeon).", "r²SCAN relaxation of the glass in our DFT code, 6 runs (116 atoms): 225 to 926 s each on 16 vCPUs (AMD EPYC).", "levels of the glass in our DFT code, once with HSE06 and twice with dielectric-dependent PBE0, 6 runs (116 atoms): 407 to 708 s each on 16 vCPUs (AMD EPYC, Intel Xeon).", "melt and quench of the film with PET-MAD, 16 runs (174 atoms): 967 to 1,529 s each on 4 vCPUs (Intel Xeon).", "relaxation of the sheet on the film with PET-MAD and D3, 16 runs (210 atoms): 500 to 803 s each on 4 vCPUs (AMD EPYC).", "r²SCAN+rVV10 relaxation of the stack in our DFT code, 16 runs (210 atoms): 131 to 244 s each on 16 vCPUs (AMD EPYC)."]}